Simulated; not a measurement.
{"formula": "Y2TeSe2", "space_group": "Immm", "property": "point defect", "of": {"defect": "interstitial Te"}, "method": {"name": "r²SCAN+rVV10 supercell at one k-point, searched from several starting structures in PBEsol, corrected for its size, and set against HSE06's band edges", "program": "VASP 6.6.1, with our DFT code for the band edges and the permittivity, and pydefect 0.10.1 for the correction", "known_error": "This sort of defect wasn't checked systematically, but donors' levels deeper than 0.1 eV were 0.4 eV from measured ones on average, and anion vacancies' 0.6 eV, and localised holes were up to 0.8 eV too deep; formation energies were 0.5 eV off for Schottky and Frenkel pairs, nearly all in halides, and a like calculation of neutral oxygen vacancies was 0.8 eV off."}, "notes": ["Charges from +4 to −2 were calculated, in a supercell of 50 atoms whose images lie 12.0 Å apart. There, at one mean-value k-point, away from Γ, VASP relaxed 36 defect structures with PBEsol, and then, with r²SCAN+rVV10, the best at each charge that the defect held. A relaxation stops, often at its first step in the second functional, once it is predicted to gain under 4 meV more in the first or 8 meV in the second, and that gain is counted. One that runs out of steps may have up to 50 meV left. The size correction (after Kumagai and Oba) uses a static permittivity of 11.9 to 16.4 by axis.", "The remaining notes are on the crystal's structure and ground state.", "The gap in r²SCAN+rVV10 is typically 20 to 30% too narrow, by our tests.", "With spin–orbit coupling a gap in r²SCAN+rVV10 is usually too narrow, so it needn't be nearer the real one than the gap without."], "caution": "Some of these results are doubtful; see the notes after them.", "structure": {"cell": {"a": 4.225, "b": 5.631, "c": 13.301}, "sites": [["Y", "4i", 0, 0, 0.1658], ["Te", "2b", 0, 0.5, 0.5], ["Se", "4j", 0.5, 0, 0.3096]], "relaxed_in": "r²SCAN+rVV10", "starting_structure": "a calculated one, made by putting other elements into a structure from the Materials Project or the Crystallography Open Database and relaxing it with the learned potential PET-OMat"}, "values": {"host_band_gap_eV": 2.14, "stable_charges": [4, 1, 0, -1, -2], "further_charges_may_be_stable": true, "transition_levels": [{"charges": "+4/+1", "above_valence_band_eV": 0.09, "below_conduction_band_eV": 2.04}, {"charges": "+1/0", "above_valence_band_eV": 0.1, "below_conduction_band_eV": 2.04}, {"charges": "0/-1", "above_valence_band_eV": null, "below_conduction_band_eV": null}, {"charges": "-1/-2", "above_valence_band_eV": 2.12, "below_conduction_band_eV": 0.02, "kind": "hole localised at the defect"}], "formation_energy_with_fermi_level_at_valence_band_top_eV": {"+4": -0.18, "+3": -0.03, "+2": 0.2, "+1": 0.1, "0": 0.2, "-1": 2.04, "-2": 4.15}, "formation_energy_with_fermi_level_in_mid_gap_eV": 0.2, "growth_for_these_energies": {"favours_the_defect": "most", "chemical_potentials_from_elements_at_0_K_eV": {"Te": -0.08}, "in_equilibrium_with": ["the phases into which the crystal would decompose, in its place", "solid Y₂Te₃ from the Materials Project", "solid YTe₃ from the Materials Project"]}, "opposite_growth": {"chemical_potentials_from_elements_at_0_K_eV": {"Te": -1.48}, "in_equilibrium_with": ["the phases into which the crystal would decompose, in its place", "solid Y₂Se₃ from the Materials Project", "solid Y₂Te₃ from the Materials Project", "solid Y₃Se₄ (structure by analogy)"], "adds_to_formation_energy_eV": 1.4}, "unpaired_electrons": {"+4": 0, "+1": 1, "0": 0, "-1": 1, "-2": 0}}, "ground_state": {"method": "r²SCAN+rVV10", "program": "our DFT code", "energy_above_hull_meV_per_atom": 14, "magnetic_order": "none"}, "notes_on_the_results": {"notes": ["Aligned by the mean electrostatic potential, HSE06's valence-band top lies 0.25 eV below r²SCAN+rVV10's, and its conduction-band bottom 0.15 eV above r²SCAN+rVV10's, whose gap is 1.74 eV with the supercell's settings. These values leave out spin–orbit coupling, which narrows the ground state's gap by 0.15 eV. Unless it is said below, a deep level stays put while those edges move, so its depth changes by that edge's shift.", "The level (+4/+1) takes more than one electron at once (negative U), and there the charge +3 lies 0.05 eV higher and +2 lies 0.19 eV higher. The level (0/−1) isn't settled, since if the localised hole comes out too deep, it comes out too near the valence band. The crossing (0/−2) doesn't depend on that, and lies 1.98 eV above the valence-band top. At the level (−1/−2) the hole is localised on a pair of Te that were 3.42 Å apart. Its energy is taken from the orbital that it empties, in the distorted cell with that orbital filled, since r²SCAN would spread it out, and moves with the valence-band top from r²SCAN to HSE06. In our tests holes that spread this far over their neighbours came out 0.2 to 0.3 eV too deep in a cell of the usual size.", "At a charge of −2, it has 4 Y at 3.18 to 3.21 Å, 1 Te at 3.42 Å and 4 Se at 3.55 Å, and one Te atom has moved 1.7 Å away from it. At a charge of 0, it has 1 Te at 2.80 Å and 4 Y at 3.26 Å, and one Te atom has moved 1.4 Å away from it. At a charge of +1, with one unpaired electron and 49% of the atoms' spin on two Te, it has 1 Te at 2.79 Å and 3 Y at 3.28 to 3.39 Å, and one Te atom has moved 1.4 Å away from it. At a charge of +4, it has 2 Se at 2.75 Å and 4 Te at 3.12 Å. At a charge of −1 the defect has the localised hole. It is shared by two Te, which close from 3.42 to 3.16 Å and hold 30% of its orbital each. Farther out, two Te at 4.23 to 5.51 Å move most, by 0.19 to 0.22 Å.", "These energies put the crystal 14 meV per atom above its competing phases of other formulas, which is within the functional's error, so it is taken as level with them, which narrows the chemical potentials' range or fixes them. From its element at 0 K, whatever else that would form, it costs 0.08 eV less.", "That near the valence-band top, and at so high a charge, (+4/+1) may not lie in the gap at all, given the error of the correction for the cell's size. The search stops at a charge of +4, though the defect has more electrons to lose. So a level may be missing, and the formation energy too high where the Fermi level is low.", "These numbers aren't settled, and are only for information. Counted from the valence-band top, the runs put the level (0/−1) at 1.83 eV.", "With the Fermi level less than 0.04 eV above the valence-band top, or less than 0.10 eV below the conduction-band bottom, its energy is below zero, so it would form until it had pushed the Fermi level back.", "The size correction reaches 2.6 eV, so the energy at a charge of +4 and +3 is less sure. The level (+4/+1) lies inside r²SCAN's own valence band, and would leave the gap if it moved with that edge to HSE06's. The level (+1/0) lies inside r²SCAN's own valence band, and would leave the gap if it moved with that edge to HSE06's. The level (−1/−2) lies so near the conduction-band bottom that the charge −2 may not be stable. The charge −1 is stable by only 0.14 eV, which is within this method's error, so it may not be stable at all. Each charge's spin was chosen at a k-point that splits degenerate levels, and in PBEsol unless another came close there, so a higher one may be the true one. Only its likeliest places were calculated, so a lower one may have been missed. Only the nearest neighbours are listed, so longer bonds may be left out."]}, "run_times": {"this_property": ["Our DFT code, r²SCAN single point, 2 runs (5 atoms): 6 s (64 k-points) and 6 s (240 k-points) on 4 vCPUs.", "Our DFT code, r²SCAN single point with band energies, 2 runs (5 atoms, 64 k-points): 5 s (bands at 9 k-points) and 10 s (bands at 78 k-points) on 4 vCPUs.", "Our DFT code, HSE06 single point with band energies (5 atoms, 72 k-points, bands at 5 k-points): 83 s on 16 vCPUs (Intel Xeon).", "Our DFT code, r²SCAN single point with band energies (5 atoms, 135 k-points, bands at 4 k-points): 10 s on 4 vCPUs (Intel Xeon).", "Our DFT code, r²SCAN DFPT Γ-point phonons, permittivity and Born charges with their ground state (5 atoms, 96 k-points, further k-points of its own for the field's response): 27 s on 16 vCPUs (Intel Xeon).", "pydefect, finite-size charge corrections, 45 runs: 2 to 3 s each on 4 vCPUs, summing to 99 s.", "Its runs, timed or not, include those on the perfect crystal, and any on an element, but not those behind its hull of competing phases."]}}